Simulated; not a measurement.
{"formula": "MnFeGa", "space_group": "Pnma", "property": "relaxed structure and formation energy", "method": {"name": "r²SCAN", "program": "dft", "known_error": "On magnetic metals in our tests, it missed measured formation enthalpies by 0.08 eV per atom and volumes by 2% on average. Its competing phases and elements may have used one too. Put on one zero, their energies agreed within 0.13 meV per atom in nine of ten, but about one magnetic run in fifty ended in another state."}, "notes": ["A learned potential took the relaxation's first steps, and DFT finished it. No distortion of lower symmetry was looked for, except any that an order of spins or orbitals brings, so the crystal may be unstable against one.", "The hull is built from a list of measured and predicted phases of these elements, in the same method. Most of those were relaxed by a learned potential and then loosely by DFT, which in a few left the potential's cell as it was.", "In our tests the cohesive energies of 22 transition metals missed by 0.4 eV per atom on average, and a compound carries its elements' errors in proportion.", "The states at the Fermi level are averaged over about 0.1 eV.", "The formation energy is relative to antiferromagnetic δ-Mn (lower in r²SCAN than its usual form), ferromagnetic bcc Fe and α-Ga.", "Our list of phases has no other structure of this formula, so none was compared.", "r²SCAN puts the magnetic metals Cr, Fe and Co too low in energy beside many of their compounds, so one that has been made can seem unstable, most of all where that element is among its competing phases. In our tests, the formation energies of CoSb, Co₂P, Zr₂Co, HfCo₂, FeGe, FeSi and Cr₃Si lay about 0.1 to 0.2 eV per atom above measured ones, but those of Pt's alloys with Cr or Fe (CrPt₃, FePt, FePt₃ and Fe₃Pt) lay about as far below.", "r²SCAN can give a metal moments that are too large, or that the real one lacks, and can choose the wrong order.", "r²SCAN's large moments on Mn made several metals' volumes over 5% too large in our tests."], "structure": {"cell": {"a": 4.999, "b": 4.115, "c": 7.698}, "sites": [["Mn", "4c", 0.1133, 0.25, 0.1782], ["Fe", "4c", 0.1366, 0.25, 0.52], ["Ga", "4c", 0.1817, 0.25, 0.8499]], "relaxed_in": "r²SCAN", "before_relaxation": {"source": "a calculated one from the Open Quantum Materials Database", "space_group": "Pnma", "cell": {"a": 4.978, "b": 4.108, "c": 7.623}, "sites": [["Mn", "4c", 0.1155, 0.25, 0.1784], ["Fe", "4c", 0.1399, 0.25, 0.5213], ["Ga", "4c", 0.178, 0.25, 0.8508]]}}, "values": {"formation_energy_eV_per_atom": -0.16, "energy_above_hull_meV_per_atom": 13, "cohesive_energy_eV_per_atom": 3.74, "band_gap_eV": 0.0, "states_at_fermi_level_per_eV_per_atom": 0.4, "unenhanced_sommerfeld_coefficient_mJ_per_K2_per_mol_of_atoms": 0.95, "density_g_per_cm3": 7.57, "volume_Å3_per_atom": 13.2, "magnetic_order": "ferromagnetic", "kind_of_order_is_decided_in_this_method": true, "net_moment_μB_per_formula_unit": 5.74, "dimensions_of_bonding": 3, "is_polar": false, "nearest_neighbours_Å": {"Fe–Ga": 2.48, "Mn–Ga": 2.54}, "neighbours": {"Mn": "5 Ga (2 at 2.54, 1 at 2.55 and 2 at 2.65 Å), 5 Fe at 2.63 to 3.03 Å and 2 Mn at 2.73 Å", "Fe": "5 Ga at 2.48 to 2.90 Å, 2 Fe at 2.49 Å and 5 Mn at 2.63 to 3.03 Å", "Ga": "5 Fe at 2.48 to 2.90 Å, 5 Mn (2 at 2.54, 1 at 2.55 and 2 at 2.65 Å) and 2 Ga at 2.94 Å [distorted anticuboctahedron]"}, "lowest_mixture_of_other_formulas": [{"formula": "Fe3Ga", "space_group": "Pm-3m", "share_of_atoms": 0.444, "formation_energy_eV_per_atom": -0.126, "structure_is_from": "the Materials Project"}, {"formula": "MnGa", "space_group": "P4/mmm", "share_of_atoms": 0.333, "formation_energy_eV_per_atom": -0.236, "structure_is_from": "the Materials Project"}, {"formula": "Mn3Ga", "space_group": "I4/mmm", "share_of_atoms": 0.222, "formation_energy_eV_per_atom": -0.172, "structure_is_from": "the Materials Project"}], "energy_above_that_mixture_meV_per_atom": 13}, "notes_on_the_results": {"notes": ["The relaxed crystal is itself among the listed phases, one from OQMD."]}, "run_times": {"relaxation_and_ground_state": ["The learned potential PET-OMat, first guess at the structure, which DFT may not use (12 atoms): 8 s on 4 vCPUs (Intel Xeon).", "r²SCAN single point, 2 runs (12 atoms, spin-polarised): 17 s (72 k-points) and 43 s (560 k-points) on 4 vCPUs (Intel Xeon 6975P-C).", "r²SCAN single point, 20 runs (spin-polarised): from 8 s (12 atoms, 280 k-points, light settings) to 83 s (48 atoms, 150 k-points) on 16 vCPUs (AMD EPYC), summing to 6.0 min.", "r²SCAN single point (24 atoms, 288 k-points, spin-polarised): 4 s on one H100 GPU.", "r²SCAN relaxation (12 atoms, 240 k-points, spin-polarised, 7 steps): 63 s on 4 vCPUs (Intel Xeon 6975P-C).", "r²SCAN relaxation, 3 runs (spin-polarised): from 49 s (24 atoms, 120 k-points, 7 steps) to 84 s (48 atoms, 72 k-points, 6 steps) on 16 vCPUs (AMD EPYC), summing to 3.5 min.", "r²SCAN single point with band energies (12 atoms, 560 k-points, bands at 250 k-points, spin-polarised): 34 s on 16 vCPUs (AMD EPYC).", "Together these used 2.8 vCPU-hours and 4 s of an H100."]}}